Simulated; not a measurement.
{"formula": "MnV2S4", "space_group": "C2/m", "property": "orbital make-up of the electronic states", "method": {"name": "r²SCAN, with Löwdin's projections of the states", "program": "our DFT code", "known_error": "In our tests on 61 crystals, our DFT code and VASP agreed within 0.05 eV on a centre and 1 point on a share nine times in ten, but another choice of orbitals often changes a share by 10 to 60% of itself, and typically moves a centre by 0.1 eV, or by 0.3 for an early metal's d and 0.7 for a metal's p."}, "notes": ["Our DFT code projects the states on free atoms' orbitals, made orthogonal by Löwdin's method, and our own script averages over energy, so counts and shares are approximate.", "A shell's centre is the mean energy of the middle 80% of its filled states, over all its element's atoms, and its marks are the means around their 10% and 90% points. Its count includes its share of the bonds, so a formally empty shell has one too.", "Energies are from the valence-band top, and states are counted down to −12 eV, or −17 for V 3d and S 3p. A shell may have gaps between its marks, so its centre is a mean and needn't be a level. Weight in a distant band can pull a mark far out, and the centre too.", "The shares of the highest filled and the lowest empty state are means over any states that are degenerate with them. Those within 0.3 eV can differ, since a flatter band nearby can outweigh that state.", "The rest of the states lies in shells that aren't named, such as most elements' outer s, or in no orbital, as between the atoms. Most metals' empty p shells aren't projected on, so their neighbours' counts and shares take in part of that weight.", "The remaining notes are on the crystal's structure and ground state.", "r²SCAN can choose the wrong magnetic order, or give one to a crystal that really has none."], "caution": "The crystal's structure or ground state is in some doubt; see the notes after the results.", "values": {"filled_shells": {"Mn 3d": {"electrons_per_atom": 5.3, "centre_eV": -3.18, "lower_mark_eV": -4.9, "upper_mark_eV": -1.2}, "V 3d": {"electrons_per_atom": 3.7, "centre_eV": -2.29, "lower_mark_eV": -6.0, "upper_mark_eV": -0.5}, "S 3p": {"electrons_per_atom": 4.8, "centre_eV": -3.8, "lower_mark_eV": -5.7, "upper_mark_eV": -1.6}}, "shares_within_0.3_eV_of_the_valence_band_top_percent": {"V 3d": 50, "S 3p": 36, "Mn 3d": 11, "the rest": 3}, "shares_within_0.3_eV_of_the_conduction_band_bottom_percent": {"V 3d": 77, "S 3p": 16, "Mn 3d": 5, "the rest": 3}, "shares_of_the_highest_filled_state_percent": {"V 3d": 74, "S 3p": 23, "Mn 3d": 1, "the rest": 2}, "shares_of_the_lowest_empty_state_percent": {"V 3d": 73, "S 3p": 17, "Mn 3d": 8, "the rest": 3}, "other_spins_edge_below_the_valence_band_top_eV": 0.1, "other_spins_edge_above_the_conduction_band_bottom_eV": 0.3, "top_and_bottom_have_opposite_spins": false}, "structure": {"cell": {"a": 12.889, "b": 3.509, "c": 5.915, "beta": 114.91}, "sites": [["Mn", "2a", 0, 0, 0], ["V", "4i", 0.2572, 0, 0.2925], ["S", "4i", 0.1232, 0, 0.4636], ["S", "4i", 0.3583, 0, 0.0146]], "relaxed_in": "r²SCAN", "starting_structure": "a calculated one from the Alexandria database"}, "ground_state": {"method": "r²SCAN", "program": "our DFT code", "energy_above_hull_meV_per_atom": 1, "magnetic_order": "ferrimagnetic"}, "notes_on_the_results": {"notes": ["The remaining notes are on the crystal's structure and ground state.", "Calculated moments can open a gap as narrow as this crystal's in one that is really a metal, as r²SCAN's do in TaSe₂, though a real gap may also be wider."]}, "run_times": {"this_property": ["Our DFT code, r²SCAN single point with density of states (7 atoms, 486 k-points, 3,179-point k-mesh for the density of states, spin-polarised): 49 s on 16 vCPUs (AMD EPYC)."]}}